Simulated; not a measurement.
{"formula": "GdY2SbO7", "space_group": "Cmcm", "property": "Bader charges", "method": {"name": "r²SCAN, with Bader's analysis of the density", "program": "our DFT code", "known_error": "In our tests on over 100 crystals, our DFT code's and VASP's mean charges of an element differed by 0.01 e in the median, and by about 0.3 e at most, in perchlorates, where our DFT code's match a calculation with all the electrons."}, "notes": ["Sites are numbered by element in the order of the structure's list, and are given only where an element's atoms differ by 0.05 e or more.", "A Bader charge is not an oxidation state: in a salt it's usually smaller, and in an alloy it also counts how the atoms share the space.", "Our own script averages the atoms' charges, and gives any maximum of the density on a bond between two like atoms of a non-metal or metalloid to those atoms.", "The values leave out spin–orbit coupling.", "The remaining notes are on the crystal's structure and ground state.", "The gap in r²SCAN is typically 20 to 30% too narrow, by our tests.", "r²SCAN can choose the wrong magnetic order, or give one to a crystal that really has none."], "structure": {"cell": {"a": 7.45, "b": 10.514, "c": 7.498}, "sites": [["Gd", "4a", 0, 0, 0], ["Y", "8g", 0.2343, 0.2655, 0.25], ["Sb", "4b", 0, 0.5, 0], ["O", "4c", 0, 0.1391, 0.25], ["O", "4c", 0, 0.4328, 0.25], ["O", "4c", 0, 0.8677, 0.25], ["O", "16h", 0.1949, 0.3751, 0.5298]], "relaxed_in": "r²SCAN", "starting_structure": "a calculated one from the Open Quantum Materials Database"}, "values": {"mean_charges_e": {"Gd": 2.2, "Y": 2.25, "Sb": 3.08, "O": -1.4}, "charges_of_unlike_sites_e": {"O1": -1.42, "O2": -1.37, "O3": -1.45, "O4": -1.39}, "mean_basin_volumes_Å3": {"Gd": 14.8, "Y": 12.2, "Sb": 9.0, "O": 14.1}}, "ground_state": {"method": "r²SCAN", "program": "our DFT code", "energy_above_hull_meV_per_atom": 0, "magnetic_order": "antiferromagnetic"}, "run_times": {"this_property": ["Our DFT code, r²SCAN single point with Bader charges (22 atoms, 128 k-points, spin-polarised): 76 s on 16 vCPUs (Intel Xeon)."]}}